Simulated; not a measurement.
{"formula": "K2S", "space_group": "Fm-3m", "property": "relaxed structure and ground state", "method": {"name": "RPBE", "program": "dft", "in_general": "The crystal is relaxed with density functional theory in a plane-wave PAW code, using RPBE, a GGA functional, with spin. DFT starts from a learned potential's guess (PET-MAD or PET-OMat) where that lies near the starting structure, and from the starting structure too where the guess goes far. A few collinear magnetic orders are tried wherever a moment survives, and the relaxation keeps the starting symmetry unless such an order lowers it. All this is at 0 K, for perfectly ordered crystals, without zero-point energy, spin–orbit coupling, a Hubbard U or long-range dispersion forces."}, "structure": {"cell": {"a": 7.624}, "sites": [["K", "8c", 0.25, 0.25, 0.25], ["S", "4a", 0, 0, 0]], "relaxed_in": "RPBE", "starting_structure": "a measured one from the Crystallography Open Database", "before_relaxation": {"space_group": "Fm-3m", "cell": {"a": 7.391}, "sites": [["K", "8c", 0.25, 0.25, 0.25], ["S", "4a", 0, 0, 0]]}}, "values": {"volume_Å3_per_atom": 36.93, "density_g_per_cm3": 1.65, "formation_energy_eV_per_atom": -1.027, "band_gap_eV": 2.4, "least_direct_gap_eV": 2.53, "magnetic_order": "none"}, "measured": ["Measured at an unlisted temperature: a = 7.391 Å (Zintl et al., Zeitschrift für Elektrochemie und angewandte physikalische Chemie 40, 588, 1934; COD 1011375). Cells that old were often given in kX units, and so may be 0.2% too short. The relaxed volume is 9.8% larger."], "notes_on_the_results": {"notes": ["Relaxed K₂S: space group Fm-3m, 3 atoms in the primitive cell, 36.93 Å³ per atom, 1.65 g/cm³", "Neighbours: K has 4 S at 3.30 Å [KS₄ tetrahedron]. S has 8 K at 3.30 Å [SK₈ cube]. The shortest K–K distance is 3.81 Å.", "Formation energy: −1.027 eV per atom, from bcc K (space group Im-3m) and orthorhombic S₈ (space group Fddd).", "Magnetism: no moments survive from a start with parallel spins.", "Band gap (RPBE): 2.40 eV, indirect, from X to Γ. The least direct gap is 2.53 eV, at Γ."]}, "run_times": {"this_calculation": ["RPBE single point (3 atoms, 5×5×5 k-mesh, spin-polarised): 1 s on 4 vCPUs (AMD EPYC).", "RPBE relaxation, 3 runs (3 atoms): from 2 s (5×5×5 k-mesh, 3 steps) to 4 s (5×5×5 k-mesh, 5 steps) on 4 vCPUs, summing to 8 s.", "RPBE single point with band energies, 2 runs (3 atoms, 5×5×5 k-mesh): 1 s (bands at 30 k-points) and 1 s (bands at 5 k-points) on 4 vCPUs (AMD EPYC).", "Together these used 44 vCPU-seconds."]}}